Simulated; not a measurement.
{"formula": "Dy2O3", "space_group": "C2/m", "property": "electronic permittivity and Born charges", "method": {"name": "HSE06 perturbation theory, with the ions held, on the structure from r²SCAN", "program": "our DFT code", "known_error": "In our tests of HSE06 on 19 crystals without moments, the electronic permittivity was typically 2% from the measured one, and at worst 35% too low, but no tested crystal had 4f in the core."}, "notes": ["The indices and the reflectance, at normal incidence, hold well below the gap and above the vibrations, and the polarisability is by Clausius and Mossotti's relation. A single permittivity is a mean over directions, and the single index and the reflectance follow from the mean electronic permittivity. The principal indices are listed lowest first, and the birefringence is their spread.", "Tensors have x along a and y in the plane of a and b, and a Born tensor is that of the atom at its site's listed position, with a row for each direction of the field. An element's sites are numbered in the structure's order.", "The structure's stability wasn't tested in HSE06.", "The remaining notes are on the crystal's structure and ground state.", "Dy is calculated as trivalent, with its 4f electrons held in the core, so their moment and levels are left out. Its PAW file is pslibrary's, regenerated with an added f projector that was set by agreement with VASP.", "The gap in r²SCAN is usually too narrow, but the 4f levels that are left out, above all Pr's and Tb's, can really lie inside a wide gap, and make the real one narrower still."], "caution": "Some of these results are doubtful; see the notes after them.", "values": {"electronic_permittivity": 3.89, "refractive_index": 1.97, "principal_refractive_indices": [1.947, 1.983, 1.984], "birefringence": 0.037, "reflectance_below_the_gap": 0.107, "electronic_polarisability_Å3_per_formula_unit": 8.01, "electronic_permittivity_tensor": [[3.79, 0, 0.02], [0, 3.94, 0], [0.02, 0, 3.93]], "born_charges_e": [{"site": "Dy1", "mean": 3.71, "tensor": [[3.66, 0, 0.03], [0, 3.75, 0], [-0.01, 0, 3.73]]}, {"site": "Dy2", "mean": 3.71, "tensor": [[3.53, 0, -0.23], [0, 3.63, 0], [-0.19, 0, 3.96]]}, {"site": "Dy3", "mean": 3.78, "tensor": [[3.65, 0, 0.33], [0, 3.98, 0], [0.33, 0, 3.72]]}, {"site": "O1", "mean": -2.5, "tensor": [[-2.21, 0, 0.03], [0, -2.74, 0], [0.09, 0, -2.53]]}, {"site": "O2", "mean": -2.49, "tensor": [[-2.37, 0, 0.34], [0, -2.56, 0], [0.31, 0, -2.54]]}, {"site": "O3", "mean": -2.47, "tensor": [[-2.31, 0, -0.4], [0, -2.45, 0], [-0.44, 0, -2.64]]}, {"site": "O4", "mean": -2.49, "tensor": [[-2.73, 0, -0.05], [0, -2.28, 0], [-0.03, 0, -2.47]]}, {"site": "O5", "mean": -2.5, "tensor": [[-2.32, 0, -0.05], [0, -2.69, 0], [-0.01, 0, -2.5]]}]}, "measured": ["Measured on Dy2O3 (phase not stated): electronic permittivity 3.42 (optical-region permittivity, evaporated thin film, amorphous or polycrystalline).", "Measured on Dy2O3 (Ia-3): electronic permittivity 3.42 (optical region, evaporated thin film).", "Measured: refractive index 2.035 (B, at 589 nm).", "Measured: refractive index 2.035 (B-type, at 589 nm, only one index listed)."], "structure": {"cell": {"a": 13.91, "b": 3.486, "c": 8.596, "beta": 100.07}, "sites": [["Dy", "4i", 0.135, 0, 0.487], ["Dy", "4i", 0.1907, 0, 0.1373], ["Dy", "4i", 0.4669, 0, 0.1869], ["O", "2a", 0, 0, 0], ["O", "4i", 0.0287, 0, 0.6564], ["O", "4i", 0.2941, 0, 0.3764], ["O", "4i", 0.3251, 0, 0.0299], ["O", "4i", 0.3721, 0, 0.7175]], "relaxed_in": "r²SCAN", "starting_structure": "a calculated one from the Open Quantum Materials Database"}, "ground_state": {"method": "r²SCAN", "program": "our DFT code", "energy_above_hull_meV_per_atom": 27, "magnetic_order_without_4f_moments": "none"}, "notes_on_the_results": {"notes": ["The field's k-mesh was a little too coarse. So HSE06's response is corrected by two thirds of the change that r²SCAN shows from that mesh to a converged one, since HSE06's electronic permittivity changed by about that share in our tests. Uncorrected, the mean electronic permittivity is 3.86.", "The remaining notes are on the crystal's structure and ground state.", "The crystal lies 27 meV per atom above another structure of this formula, one from the Materials Project in space group Ia-3."]}, "run_times": {"this_property": ["Our DFT code, HSE06 single point (15 atoms, 15 k-points): 38 s on 16 vCPUs (AMD EPYC).", "Our DFT code, HSE06 DFPT permittivity and Born charges with their ground state (15 atoms, 15 k-points): 4.8 min on 16 vCPUs (AMD EPYC).", "Our DFT code, r²SCAN DFPT permittivity and Born charges with their ground state (15 atoms, 15 k-points): 66 s on 4 vCPUs (AMD EPYC).", "Our DFT code, r²SCAN DFPT permittivity and Born charges with their ground state (15 atoms, 60 k-points, 80-point k-mesh for the field's response in a reduced basis): 1.7 min on 16 vCPUs (AMD EPYC).", "Together these used 2.0 vCPU-hours."]}}